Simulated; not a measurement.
{"material": "amorphous Ga₀.₇Hf₀.₃O₁.₆₅ on Si₃Ge", "family": "amorphous insulators on silicon, germanium and other cubic channels", "design": {"channel": "Si3Ge", "host": "Ga", "guest": "Hf", "share": 0.3, "nitrogen": 0}, "what": "one cell of amorphous Ga₀.₇Hf₀.₃O₁.₆₅", "formula": "Ga30Hf13O71", "method": "Quenched from the melt with the learned potential PET-MAD, which also gave the vibrations, and relaxed with its cell in r²SCAN (our DFT code). The gap with vibrations is from one snapshot, so its difference from the gap at rest is noisy. A gap is at Γ. It passes over one filled level for every 20 anions, and up to as many empty ones that are spread over fewer than ten atoms. The optical permittivity is from r²SCAN in VASP.", "check_against_measurements": {"summary": "This method failed its check, against internal photoemission from one group on 12 channels and photoemission from seven groups on silicon. Between channels, a change in the insulator's conduction edge over the channel's valence edge was 0.68 eV off (root mean square), where 0.5 was allowed and predicting no change gives 0.70. A change of insulator was 0.69 eV off for electrons, against 0.64, and 0.87 for holes, against 0.92. Without silica, both were about twice as far off as predicting no change. Against internal photoemission, the conduction edges of insulators other than silica lay 0.5 eV too low on silicon, on average, and 0.5 eV too high on germanium. Barriers for holes were 0.7 eV too high on average, and Al₂O₃'s and HfO₂'s on silicon 0.9 to 2.3 eV too high. Nine of the alloy channels weren't compared, SiGe among them. The channel's gap, which the barrier for electrons subtracts, is unchecked, as are the density, the permittivity and the bonds.", "properties": {}}, "caveats": ["By our own rule, a cell is partly crystallised if its cations' strongest Bragg peak is over half a perfect crystal's. Glassy ones have 0.15 to 0.4 of it, and some lie between.", "The hybrid's gaps of these glasses can miss those of real films by about 2 eV either way. Silica's is 9.9 eV against a measured 8.9 (Afanas'ev and Stesmans, 2000)."], "quench_ps": 13.8, "partly_crystallised": false, "density_g_cm3": 6.228, "optical_permittivity_zz": 3.531, "gap_ev": {"r2scan": 3.356, "hse06": 4.467, "dielectric_dependent_pbe0": 5.536, "dielectric_dependent_pbe0_with_vibrations": 5.298}, "cations": {"Ga": {"anions_around": 4.4, "median_bond_angstrom": 1.887}, "Hf": {"anions_around": 6.308, "median_bond_angstrom": 2.115}}, "largest_force_left_ev_angstrom": 0.026, "structure_from_learned_potential": {"lattice_angstrom": [[11.396, 0.0, 0.0], [0.0, 11.396, 0.0], [0.0, 0.0, 11.396]], "sites_fractional": [["Hf", 0.2589, 0.2406, 0.4293], ["Ga", 0.5231, 0.1848, 0.4884], ["Ga", 0.7315, 0.049, 0.5374], ["Ga", 0.8416, 0.6558, 0.5205], ["Ga", 0.8283, 0.8741, 0.318], ["O", 0.3738, 0.0945, 0.4214], ["O", 0.685, 0.5556, 0.8715], ["O", 0.8476, 0.0675, 0.6621], ["Ga", 0.0977, 0.6984, 0.8791], ["O", 0.626, 0.3401, 0.0019], ["O", 0.4454, 0.8707, 0.3585], ["O", 0.5057, 0.5872, 0.7036], ["Ga", 0.1286, 0.0706, 0.6297], ["O", 0.3877, 0.5605, 0.4643], ["O", 0.8862, 0.4101, 0.9293], ["O", 0.0586, 0.411, 0.699], ["O", 0.0646, 0.7441, 0.0339], ["O", 0.158, 0.5476, 0.8981], ["O", 0.9039, 0.5044, 0.4931], ["Ga", 0.648, 0.5058, 0.6611], ["O", 0.5302, 0.0003, 0.1053], ["Ga", 0.3075, 0.8525, 0.8149], ["Ga", 0.6022, 0.7776, 0.3873], ["Ga", 0.2868, 0.4545, 0.9165], ["O", 0.8396, 0.02, 0.4007], ["O", 0.1236, 0.1349, 0.3699], ["Hf", 0.809, 0.3399, 0.5228], ["O", 0.9576, 0.7518, 0.5782], ["O", 0.9321, 0.0873, 0.9564], ["Ga", 0.5064, 0.4024, 0.0911], ["O", 0.6253, 0.7738, 0.8185], ["Hf", 0.5217, 0.4694, 0.3755], ["Ga", 0.6905, 0.2563, 0.258], ["O", 0.1889, 0.5769, 0.2715], ["O", 0.4239, 0.9215, 0.7146], ["O", 0.194, 0.2157, 0.5933], ["O", 0.5811, 0.3794, 0.7496], ["Hf", 0.1357, 0.757, 0.2347], ["O", 0.7874, 0.4046, 0.6882], ["Hf", 0.7962, 0.6917, 0.8319], ["O", 0.8197, 0.2847, 0.343], ["Ga", 0.6269, 0.8482, 0.6748], ["O", 0.7469, 0.8833, 0.5702], ["Ga", 0.2869, 0.9249, 0.0906], ["Ga", 0.2568, 0.4517, 0.1958], ["O", 0.729, 0.1684, 0.1282], ["O", 0.4562, 0.2424, 0.0973], ["O", 0.2631, 0.3019, 0.259], ["O", 0.5809, 0.1566, 0.3245], ["Ga", 0.0516, 0.4716, 0.553], ["Ga", 0.4293, 0.6592, 0.5872], ["O", 0.6957, 0.9948, 0.9681], ["O", 0.16, 0.7973, 0.394], ["O", 0.6468, 0.4695, 0.4955], ["O", 0.6547, 0.883, 0.2662], ["O", 0.102, 0.3155, 0.8917], ["Ga", 0.0748, 0.1631, 0.9336], ["Hf", 0.5952, 0.1558, 0.0016], ["O", 0.8352, 0.9264, 0.1444], ["O", 0.5621, 0.0158, 0.5149], ["O", 0.8562, 0.8644, 0.7968], ["O", 0.9592, 0.6249, 0.8303], ["O", 0.1713, 0.4052, 0.4558], ["O", 0.1383, 0.6126, 0.5482], ["O", 0.4408, 0.4961, 0.9623], ["Hf", 0.1365, 0.8004, 0.5706], ["O", 0.3167, 0.7671, 0.5772], ["O", 0.0313, 0.9546, 0.5822], ["Ga", 0.863, 0.0844, 0.1047], ["Ga", 0.4945, 0.0626, 0.7464], ["Ga", 0.1247, 0.0764, 0.2183], ["O", 0.9544, 0.7719, 0.2484], ["O", 0.7669, 0.7361, 0.3969], ["O", 0.2552, 0.3782, 0.0548], ["O", 0.4721, 0.1658, 0.8683], ["O", 0.3119, 0.7713, 0.1609], ["O", 0.6028, 0.393, 0.236], ["Ga", 0.0171, 0.4586, 0.8552], ["Hf", 0.7996, 0.0428, 0.826], ["Ga", 0.163, 0.2881, 0.7384], ["Hf", 0.3995, 0.9277, 0.524], ["O", 0.1375, 0.9236, 0.1687], ["O", 0.413, 0.5094, 0.1965], ["O", 0.9679, 0.1266, 0.2158], ["Hf", 0.7343, 0.375, 0.8637], ["O", 0.5417, 0.7272, 0.0571], ["O", 0.7204, 0.1947, 0.8677], ["O", 0.2992, 0.9509, 0.9388], ["O", 0.1623, 0.1461, 0.0692], ["O", 0.6411, 0.002, 0.7392], ["O", 0.1281, 0.1223, 0.7838], ["Ga", 0.8942, 0.8954, 0.6377], ["Ga", 0.939, 0.1604, 0.3767], ["Ga", 0.2309, 0.5559, 0.4314], ["Hf", 0.5166, 0.6428, 0.8836], ["O", 0.3228, 0.0558, 0.1912], ["O", 0.9505, 0.2432, 0.5175], ["O", 0.6843, 0.2097, 0.5339], ["O", 0.7474, 0.6444, 0.6553], ["O", 0.5421, 0.6488, 0.3094], ["O", 0.5419, 0.778, 0.5462], ["O", 0.4487, 0.1805, 0.6416], ["Ga", 0.4444, 0.6774, 0.1806], ["Ga", 0.4517, 0.2949, 0.7577], ["O", 0.435, 0.3236, 0.4389], ["O", 0.1562, 0.7996, 0.7662], ["Ga", 0.2991, 0.2206, 0.1156], ["Hf", 0.6567, 0.8686, 0.0827], ["Ga", 0.9214, 0.7917, 0.0873], ["Hf", 0.4806, 0.0226, 0.2759], ["O", 0.2392, 0.9651, 0.5793], ["O", 0.3643, 0.7109, 0.8592], ["O", 0.3081, 0.362, 0.7826], ["O", 0.7878, 0.7486, 0.0094]]}, "structure_after_r2scan": {"lattice_angstrom": [[11.557, 0.067, 0.026], [0.067, 11.25, -0.012], [0.026, -0.012, 11.378]], "sites_fractional": [["Hf", 0.2587, 0.2398, 0.4296], ["Ga", 0.5247, 0.1866, 0.4884], ["Ga", 0.7284, 0.0483, 0.5381], ["Ga", 0.8414, 0.6567, 0.5212], ["Ga", 0.8267, 0.8724, 0.3178], ["O", 0.3738, 0.0935, 0.4193], ["O", 0.6829, 0.5558, 0.8721], ["O", 0.8442, 0.0673, 0.6613], ["Ga", 0.0969, 0.7011, 0.8778], ["O", 0.626, 0.3413, 0.0032], ["O", 0.4482, 0.869, 0.3572], ["O", 0.5075, 0.59, 0.7032], ["Ga", 0.1289, 0.0723, 0.6294], ["O", 0.3865, 0.561, 0.4628], ["O", 0.8847, 0.4125, 0.925], ["O", 0.0595, 0.4108, 0.6996], ["O", 0.0624, 0.7459, 0.0331], ["O", 0.1583, 0.5493, 0.8969], ["O", 0.9054, 0.5038, 0.4951], ["Ga", 0.6467, 0.5055, 0.6609], ["O", 0.5334, 0.0005, 0.1057], ["Ga", 0.3058, 0.8554, 0.8137], ["Ga", 0.6032, 0.7768, 0.3872], ["Ga", 0.2881, 0.4587, 0.918], ["O", 0.8386, 0.0188, 0.4009], ["O", 0.1232, 0.1377, 0.3694], ["Hf", 0.8096, 0.3405, 0.5227], ["O", 0.9582, 0.752, 0.5747], ["O", 0.9316, 0.0866, 0.9557], ["Ga", 0.506, 0.4029, 0.0923], ["O", 0.6264, 0.7749, 0.8226], ["Hf", 0.5213, 0.469, 0.3761], ["Ga", 0.6913, 0.2565, 0.2577], ["O", 0.1885, 0.5768, 0.2721], ["O", 0.4186, 0.9252, 0.7131], ["O", 0.1963, 0.2174, 0.5949], ["O", 0.5809, 0.3793, 0.7511], ["Hf", 0.1343, 0.756, 0.2342], ["O", 0.7848, 0.4045, 0.688], ["Hf", 0.7967, 0.689, 0.8352], ["O", 0.8182, 0.2852, 0.343], ["Ga", 0.6333, 0.8403, 0.6738], ["O", 0.7486, 0.8813, 0.5682], ["Ga", 0.2862, 0.9238, 0.0917], ["Ga", 0.2587, 0.4509, 0.1969], ["O", 0.7302, 0.1686, 0.1268], ["O", 0.4562, 0.2422, 0.0964], ["O", 0.2661, 0.2999, 0.259], ["O", 0.5814, 0.1578, 0.3233], ["Ga", 0.0526, 0.4709, 0.553], ["Ga", 0.4292, 0.6598, 0.5867], ["O", 0.696, 0.9922, 0.9662], ["O", 0.1585, 0.7942, 0.3937], ["O", 0.6457, 0.4701, 0.4949], ["O", 0.6568, 0.8814, 0.2657], ["O", 0.1005, 0.3159, 0.8949], ["Ga", 0.074, 0.1613, 0.9346], ["Hf", 0.5956, 0.1555, 0.0018], ["O", 0.8338, 0.9253, 0.1433], ["O", 0.5615, 0.0165, 0.5123], ["O", 0.8539, 0.8612, 0.7943], ["O", 0.9603, 0.627, 0.8297], ["O", 0.1718, 0.406, 0.4544], ["O", 0.1394, 0.6121, 0.5521], ["O", 0.4404, 0.4976, 0.963], ["Hf", 0.1361, 0.8009, 0.5704], ["O", 0.3165, 0.7673, 0.5744], ["O", 0.0314, 0.9561, 0.5851], ["Ga", 0.8634, 0.084, 0.1045], ["Ga", 0.4977, 0.0613, 0.744], ["Ga", 0.1219, 0.0798, 0.218], ["O", 0.955, 0.771, 0.2493], ["O", 0.7661, 0.7327, 0.3957], ["O", 0.2573, 0.379, 0.0545], ["O", 0.4763, 0.1648, 0.8678], ["O", 0.3104, 0.7686, 0.16], ["O", 0.6017, 0.3929, 0.2365], ["Ga", 0.0172, 0.4594, 0.8559], ["Hf", 0.7991, 0.0412, 0.8263], ["Ga", 0.1653, 0.2888, 0.7421], ["Hf", 0.3984, 0.929, 0.5235], ["O", 0.1396, 0.9249, 0.1712], ["O", 0.4121, 0.5093, 0.1989], ["O", 0.966, 0.1251, 0.2167], ["Hf", 0.7337, 0.3751, 0.8642], ["O", 0.5409, 0.7271, 0.059], ["O", 0.72, 0.194, 0.8676], ["O", 0.2945, 0.9524, 0.9399], ["O", 0.1607, 0.1487, 0.0709], ["O", 0.6419, 0.9986, 0.7366], ["O", 0.1277, 0.1214, 0.7846], ["Ga", 0.8944, 0.8965, 0.6355], ["Ga", 0.9366, 0.1588, 0.3775], ["Ga", 0.2312, 0.5587, 0.4326], ["Hf", 0.5162, 0.6445, 0.8844], ["O", 0.3266, 0.0557, 0.1882], ["O", 0.9495, 0.2416, 0.5183], ["O", 0.6836, 0.2116, 0.5338], ["O", 0.7461, 0.6469, 0.6562], ["O", 0.5434, 0.6475, 0.3094], ["O", 0.5425, 0.7779, 0.547], ["O", 0.4505, 0.182, 0.641], ["Ga", 0.4441, 0.6785, 0.1835], ["Ga", 0.4527, 0.2958, 0.7595], ["O", 0.4346, 0.3239, 0.4393], ["O", 0.1571, 0.8021, 0.7656], ["Ga", 0.3006, 0.2181, 0.1144], ["Hf", 0.6571, 0.8669, 0.0821], ["Ga", 0.9202, 0.7883, 0.0887], ["Hf", 0.481, 0.024, 0.2759], ["O", 0.237, 0.9661, 0.5727], ["O", 0.3657, 0.7127, 0.8564], ["O", 0.3089, 0.361, 0.786], ["O", 0.7887, 0.7436, 0.0116]]}, "run_times": ["r²SCAN and HSE06 on the channel's crystal in our DFT code (8 atoms): 120 s on 16 vCPUs (Intel Xeon).", "melt, quench and vibrations of the glass with PET-MAD, 6 runs (114 atoms): 2,426 to 3,129 s each on 4 vCPUs (AMD EPYC).", "r²SCAN relaxation of the glass in our DFT code, 6 runs (114 atoms): 169 to 341 s each on 16 vCPUs (AMD EPYC, Intel Xeon).", "levels of the glass in our DFT code, once with HSE06 and twice with dielectric-dependent PBE0, 6 runs (114 atoms): 512 to 925 s each on 16 vCPUs (AMD EPYC, Intel Xeon).", "melt and quench of the insulator on the channel with PET-MAD, 10 runs (234 atoms): 522 to 1,609 s each on 16 vCPUs (AMD EPYC, Intel Xeon).", "r²SCAN relaxation of the stack in our DFT code, 10 runs (234 atoms): 173 to 796 s each on 16 vCPUs (AMD EPYC, Intel Xeon)."]}